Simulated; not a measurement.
{"formula": "Zn8Se7S", "space_group": "F-43m", "property": "elastic stiffness", "method": {"name": "r²SCAN, from the stresses under strains of about 1% with the atoms relaxed, at 0 K", "program": "dft", "known_error": "In our tests of r²SCAN on semiconductors and insulators without moments, the bulk modulus was typically 6% from the measured one (167 crystals), and the shear modulus 4%, mostly too high (57)."}, "notes": ["The constants are the independent ones, in Voigt's notation.", "The first three moduli are a polycrystal's, as Hill's means of Reuss's and Voigt's bounds, and they give the sound speeds and the Debye temperature. The hydrostatic bulk modulus is a single crystal's, in the limit of zero pressure. The minimum conductivity is Cahill's estimate of what vibrations alone would carry in the same solid fully disordered, at high temperature, and isn't the crystal's.", "An elastically stable crystal can still have unstable vibrations.", "The remaining notes are on the crystal's structure and ground state.", "The gap in r²SCAN is typically 20 to 30% too narrow, by our tests."], "structure": {"cell": {"a": 11.264}, "sites": [["Zn", "16e", 0.1252, 0.1252, 0.1252], ["Zn", "16e", 0.6216, 0.6216, 0.6216], ["Se", "4a", 0, 0, 0], ["Se", "24g", 0.5006, 0.25, 0.25], ["S", "4b", 0.5, 0.5, 0.5]], "relaxed_in": "r²SCAN", "starting_structure": "an ordered model of a disordered alloy, made by putting other elements into a structure from the Materials Project or the Crystallography Open Database and relaxing it with the learned potential PET-OMat"}, "values": {"bulk_modulus_GPa": 66.5, "shear_modulus_GPa": 30.7, "young_modulus_GPa": 79.8, "poisson_ratio": 0.3, "elastically_stable": true, "elastic_constants_GPa": {"C11": 91.8, "C12": 53.9, "C44": 42.3}, "density_g_per_cm3": 5.15, "hydrostatic_bulk_modulus_GPa": 66.5, "bulk_modulus_bounds_GPa": [66.5, 66.5], "shear_modulus_bounds_GPa": [28.4, 33.0], "universal_anisotropy_index": 0.81, "bulk_over_shear_modulus": 2.17, "young_moduli_along_x_y_z_GPa": [51.9, 51.9, 51.9], "linear_compressibilities_along_x_y_z_per_TPa": [5.01, 5.01, 5.01], "longitudinal_sound_speed_km_per_s": 4.57, "transverse_sound_speed_km_per_s": 2.44, "mean_sound_speed_km_per_s": 2.73, "debye_temperature_K": 288, "minimum_lattice_thermal_conductivity_W_per_m_K": 0.66}, "ground_state": {"method": "r²SCAN", "program": "dft", "energy_above_hull_meV_per_atom": 5, "magnetic_order": "none"}, "run_times": {"this_property": ["r²SCAN relaxation in a fixed cell for the elastic constants, 2 runs (16 atoms, 4×4×4 k-mesh, 4 steps): 68 s to 2.1 min each on 4 vCPUs (Intel Xeon 6975P-C)."]}}